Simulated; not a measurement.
{"material": "VRh₃ on SiGe(110)", "family": "metallic compounds on silicon and germanium", "design": {"semiconductor": "SiGe", "face": "(110)", "contact": "VRh3"}, "name": "VRh₃ on SiGe(110)", "semiconductor": "SiGe", "semiconductor_face": "(110)", "contact": "VRh3", "contact_structure": "relaxed from COD 1523066", "contact_space_group": "Pm-3m", "spin": "none, so any magnetic order is left out", "terminating_element": null, "segregated_element": null, "method": "Periodic cells of alternating semiconductor and contact, each with two interfaces and its own orientation of the contact, which takes the strain. The learned potential PET-MAD chose each cell's endings and arrangement. Our DFT code then relaxed all but the semiconductor's middle in r²SCAN (PAW, 480 eV). A barrier joins r²SCAN's Fermi level to the bulk's HSE06 band edges through the electrostatic potential in that middle, with spin–orbit coupling in the valence edge. It and the interface energy are means of the cell's two interfaces. The interface energy is against the bulk semiconductor and the strained contact, whose strain energy is the learned potential's, at the chemical potentials given, which are in the middle of any range that is left free, and against the pure element for any added atoms. That with no reservoir has each cell at the potentials that favour it least, of those that the two crystals allow. A relaxation has settled once its forces are under 0.12 eV/Å and the next step promises under 0.03 eV, or once they are under 0.35 eV/Å and two steps have gained under 0.03 eV.", "check_against_measurements": {"summary": "This method failed its comparison with measurements on such contacts. Against published barriers of 12 compound contacts on Si and Ge, half of them sputtered nitrides and most with one reading, it was 0.30 eV off (root mean square). The difference between two contacts was 0.36 eV off, which is worse than the 0.26 eV of predicting none, and had the right sign in only 7 of 18 pairs that differ by 0.2 eV or more. Three of the nitrides, including the worst miss, had an amorphous layer at the interface, which the calculation lacks, but it fails without them too. SiGe and interface energies are unchecked. So these values are this method's, and aren't known to be a real contact's.", "properties": {}}, "notes": ["every interface is clean and at 0 K; the search lets the outer 3 to 4 Å of each crystal mix, which for a reactive metal can take up most or all of the contact, as that may be only 11 Å thick", "the search is short and can miss the lowest arrangement, and the barriers have no image lowering or band bending", "the k-mesh is shifted to leave out the zone's centre, so states at a band's very edge aren't sampled; a negative barrier means that the Fermi level lies in the band, and its size is rough", "VASP supplied the band edges' small steps from the k-mesh to the true extrema, and the spin–orbit shift", "SiGe is an ordered crystal, which stands for the alloy with equal parts"], "caution": "Some of these results are doubtful; see the notes after them.", "electron_barrier_eV": 0.78, "hole_barrier_eV": 0.26, "hse06_band_gap_eV": 1.03, "interface_energy_J_per_m2": -1.05, "interface_energy_with_no_reservoir_J_per_m2": -0.66, "values_are": "means over the cells", "cells_without_a_result": 0, "barrier_standard_error_eV": 0.1, "barrier_standard_error_is": "from the 0.14 eV by which such a contact's cells usually scatter", "chemical_potentials_against_the_elements_eV": {"Si": 0.01, "Ge": 0.01, "V": -0.84, "Rh": -0.27}, "cells": [{"contact_face": "(110)", "contact_strains_percent": [3.9, 3.9], "area_angstrom2": 65.2, "formula": "Ge36Rh54Si39V15", "electron_barrier_eV": 0.74, "hole_barrier_eV": 0.29, "interface_energy_J_per_m2": -1.1, "rough_electron_barriers_at_the_semiconductors_upper_and_lower_faces_from_the_field_in_its_middle_eV": [0.61, 0.87], "depth_of_the_deepest_atom_whose_bonding_differs_from_the_bulks_angstrom": 4.0, "k_mesh": [4, 4, 1], "largest_force_eV_per_angstrom": 0.102, "relaxation_settled": true, "thickest_mixed_layer_angstrom": 3.4, "contact_atoms": 69, "contact_atoms_over_3.6_angstrom_from_the_semiconductors": 30, "structure_from_the_learned_potential": {"lattice_angstrom": [[3.921, 5.545, 0.0], [-7.841, 5.545, 0.0], [2.777, -3.325, 37.808]], "species": ["Rh", "Rh", "Rh", "Rh", "Rh", "Rh", "V", "Rh", "V", "V", "Rh", "Rh", "Si", "Ge", "Si", "Rh", "Rh", "Ge", "Rh", "Si", "Rh", "Rh", "Rh", "Ge", "Si", "Si", "Rh", "Si", "Rh", "Ge", "Ge", "Ge", "Si", "Si", "Ge", "Ge", "Ge", "Si", "Si", "Si", "Si", "Ge", "Ge", "Ge", "Si", "Si", "Si", "Ge", "Ge", "Ge", "Si", "Si", "Si", "Ge", "Ge", "Ge", "Si", "Si", "Si", "Ge", "Ge", "Ge", "Si", "Si", "Si", "Ge", "Ge", "Ge", "Si", "Si", "Si", "Ge", "Ge", "Ge", "Si", "Si", "Si", "Ge", "Ge", "Ge", "Ge", "Si", "Ge", "Si", "Si", "Ge", "Rh", "Ge", "Ge", "Si", "Si", "Ge", "Rh", "Si", "Rh", "Rh", "Rh", "Rh", "Rh", "Si", "Si", "Si", "Rh", "Rh", "Rh", "V", "V", "V", "Rh", "Rh", "Rh", "Rh", "Rh", "Rh", "V", "V", "V", "Rh", "Rh", "Rh", "Rh", "Rh", "Rh", "Rh", "Rh", "Rh", "V", "V", "V", "Rh", "Rh", "Rh", "Rh", "Rh", "Rh", "Rh", "Rh", "Rh", "V", "V", "V", "Rh", "Rh", "Rh"], "cartesian_positions_angstrom": [[-1.696, 8.547, -15.554], [-0.248, 4.652, -15.48], [-4.243, 7.635, -15.488], [2.4, 5.662, -15.472], [-2.822, 3.832, -15.436], [-6.859, 6.632, -15.414], [-2.213, 6.254, -14.46], [0.25, 7.04, -14.386], [-0.852, 2.533, -14.316], [-3.573, 9.812, -14.28], [-4.815, 5.234, -14.18], [1.676, 3.37, -13.941], [-1.048, 8.617, -13.324], [1.802, 5.754, -13.094], [-6.37, 6.62, -13.049], [-0.537, 4.832, -12.822], [-4.05, 7.442, -12.807], [-3.021, 5.036, -12.352], [-2.307, 2.603, -12.089], [-4.904, 9.432, -11.764], [-2.442, 9.663, -11.715], [-1.394, 7.086, -11.526], [-0.314, 0.628, -11.483], [0.088, 3.076, -11.395], [-4.065, 3.295, -10.72], [-3.456, 7.81, -10.534], [-5.773, 7.673, -10.38], [-0.117, 5.441, -10.2], [-4.244, 5.39, -9.955], [1.8, 6.881, -9.903], [-6.711, 5.466, -9.596], [-2.121, 6.368, -9.107], [-5.836, 8.433, -8.165], [-1.964, 2.689, -7.891], [-3.945, 4.078, -7.888], [-0.05, 4.162, -8.001], [-3.842, 9.751, -7.741], [-1.984, 8.237, -7.619], [-3.971, 5.52, -5.913], [-7.782, 5.617, -5.842], [-0.004, 5.488, -5.936], [-1.969, 6.833, -5.744], [-5.85, 7.054, -6.023], [1.956, 6.906, -5.887], [-1.96, 8.317, -3.921], [-5.881, 8.317, -3.921], [-1.96, 2.772, -3.921], [-3.921, 4.158, -3.921], [-3.921, 9.703, -3.921], [0.0, 4.158, -3.921], [-3.921, 5.545, -1.96], [0.0, 0.0, -1.96], [0.0, 5.545, -1.96], [-1.96, 6.931, -1.96], [-5.881, 6.931, -1.96], [1.96, 6.931, -1.96], [-1.96, 8.317, 0.0], [-5.881, 8.317, 0.0], [-1.96, 2.772, 0.0], [-3.921, 4.158, 0.0], [-3.921, 9.703, 0.0], [0.0, 4.158, 0.0], [-3.921, 5.545, 1.96], [-7.841, 5.545, 1.96], [0.0, 5.545, 1.96], [-1.96, 6.931, 1.96], [-5.881, 6.931, 1.96], [1.96, 6.931, 1.96], [-1.96, 8.317, 3.921], [1.96, 2.772, 3.921], [-1.96, 2.772, 3.921], [-3.921, 4.158, 3.921], [-3.921, 9.703, 3.921], [0.0, 4.158, 3.921], [-3.936, 5.496, 5.951], [-7.87, 5.591, 5.833], [0.006, 5.579, 5.838], [-1.979, 6.905, 5.866], [-5.863, 6.911, 5.849], [1.941, 6.977, 5.939], [0.075, 4.085, 7.669], [-1.974, 8.277, 7.846], [-3.592, 10.081, 7.911], [-1.922, 2.799, 7.963], [-5.938, 8.113, 7.922], [-3.887, 4.229, 8.072], [-4.057, 8.156, 9.28], [-6.472, 6.279, 9.486], [-2.125, 6.351, 9.681], [0.131, 4.958, 9.847], [-1.34, 8.862, 10.271], [-1.586, 2.149, 10.314], [-4.277, 5.392, 10.383], [-4.152, 9.722, 10.94], [1.411, 3.269, 10.96], [-0.078, 6.955, 11.071], [0.042, 0.817, 11.579], [-1.16, 4.271, 11.712], [-2.787, 7.862, 11.76], [-5.17, 6.972, 12.05], [-3.452, 3.587, 12.04], [1.597, 5.347, 12.091], [-2.038, 1.955, 13.101], [-4.709, 9.279, 13.188], [-3.342, 5.628, 13.165], [-6.014, 4.569, 13.132], [0.43, 2.886, 13.306], [-0.883, 6.539, 13.385], [-4.083, 3.301, 14.381], [-0.067, 0.56, 14.373], [-5.368, 6.97, 14.41], [1.159, 5.179, 14.418], [-2.702, 7.954, 14.429], [-1.398, 4.251, 14.439], [-4.684, 9.326, 15.81], [-2.032, 1.899, 15.74], [-3.426, 5.622, 15.765], [-5.998, 4.702, 15.709], [0.559, 2.847, 15.784], [-0.751, 6.568, 15.818], [-5.327, 6.979, 17.065], [1.214, 5.165, 17.053], [-4.035, 3.354, 17.058], [-2.746, 7.949, 17.066], [-0.112, 0.524, 17.054], [-1.419, 4.238, 17.075], [0.529, 2.875, 18.358], [-0.765, 6.544, 18.388], [-5.962, 4.684, 18.352], [-4.716, 9.305, 18.359], [-2.068, 1.933, 18.357], [-3.37, 5.627, 18.399], [-0.134, 0.523, 19.708], [-1.426, 4.224, 19.689], [-2.756, 7.938, 19.682], [-5.341, 7.001, 19.692], [1.178, 5.176, 19.643], [-4.014, 3.303, 19.692], [-2.047, 1.939, 20.957], [-3.376, 5.642, 21.014], [-4.63, 9.344, 20.929], [0.522, 2.842, 20.971], [-0.791, 6.568, 20.963], [-6.012, 4.657, 20.98]]}, "structure_relaxed_in_r2scan": {"lattice_angstrom": [[3.921, 5.545, 0.0], [-7.841, 5.545, 0.0], [2.759, -3.348, 37.818]], "species": ["Rh", "Rh", "Rh", "Rh", "Rh", "Rh", "V", "Rh", "V", "V", "Rh", "Rh", "Si", "Ge", "Si", "Rh", "Rh", "Ge", "Rh", "Si", "Rh", "Rh", "Rh", "Ge", "Si", "Si", "Rh", "Si", "Rh", "Ge", "Ge", "Ge", "Si", "Si", "Ge", "Ge", "Ge", "Si", "Si", "Si", "Si", "Ge", "Ge", "Ge", "Si", "Si", "Si", "Ge", "Ge", "Ge", "Si", "Si", "Si", "Ge", "Ge", "Ge", "Si", "Si", "Si", "Ge", "Ge", "Ge", "Si", "Si", "Si", "Ge", "Ge", "Ge", "Si", "Si", "Si", "Ge", "Ge", "Ge", "Si", "Si", "Si", "Ge", "Ge", "Ge", "Ge", "Si", "Ge", "Si", "Si", "Ge", "Rh", "Ge", "Ge", "Si", "Si", "Ge", "Rh", "Si", "Rh", "Rh", "Rh", "Rh", "Rh", "Si", "Si", "Si", "Rh", "Rh", "Rh", "V", "V", "V", "Rh", "Rh", "Rh", "Rh", "Rh", "Rh", "V", "V", "V", "Rh", "Rh", "Rh", "Rh", "Rh", "Rh", "Rh", "Rh", "Rh", "V", "V", "V", "Rh", "Rh", "Rh", "Rh", "Rh", "Rh", "Rh", "Rh", "Rh", "V", "V", "V", "Rh", "Rh", "Rh"], "cartesian_positions_angstrom": [[-1.684, 8.574, -15.548], [-0.297, 4.689, -15.467], [-4.21, 7.631, -15.493], [2.39, 5.72, -15.496], [-2.838, 3.827, -15.447], [-6.839, 6.646, -15.45], [-2.174, 6.288, -14.434], [0.253, 7.06, -14.365], [-0.846, 2.54, -14.302], [-3.53, 9.832, -14.253], [-4.817, 5.267, -14.178], [1.686, 3.408, -14.018], [-1.048, 8.638, -13.315], [1.823, 5.774, -13.108], [-6.382, 6.697, -13.096], [-0.503, 4.855, -12.831], [-4.08, 7.495, -12.817], [-3.026, 5.063, -12.373], [-2.273, 2.664, -12.102], [-4.918, 9.457, -11.732], [-2.425, 9.632, -11.65], [-1.375, 7.105, -11.496], [-0.283, 0.638, -11.514], [0.084, 3.112, -11.346], [-4.019, 3.315, -10.73], [-3.476, 7.777, -10.543], [-5.784, 7.656, -10.372], [-0.086, 5.456, -10.208], [-4.264, 5.385, -9.909], [1.837, 6.89, -9.918], [-6.747, 5.469, -9.584], [-2.12, 6.34, -9.114], [-5.84, 8.42, -8.172], [-1.973, 2.661, -7.873], [-3.952, 4.045, -7.858], [-0.076, 4.157, -7.989], [-3.853, 9.738, -7.734], [-1.996, 8.212, -7.613], [-3.983, 5.518, -5.902], [-7.794, 5.602, -5.829], [-0.009, 5.491, -5.926], [-1.98, 6.82, -5.733], [-5.867, 7.05, -6.015], [1.954, 6.898, -5.874], [-1.96, 8.317, -3.921], [-5.881, 8.317, -3.921], [-1.96, 2.772, -3.921], [-3.921, 4.158, -3.921], [-3.921, 9.703, -3.921], [0.0, 4.158, -3.921], [-3.921, 5.545, -1.96], [0.0, 0.0, -1.96], [0.0, 5.545, -1.96], [-1.96, 6.931, -1.96], [-5.881, 6.931, -1.96], [1.96, 6.931, -1.96], [-1.96, 8.317, 0.0], [-5.881, 8.317, 0.0], [-1.96, 2.772, 0.0], [-3.921, 4.158, 0.0], [-3.921, 9.703, 0.0], [0.0, 4.158, 0.0], [-3.921, 5.545, 1.96], [-7.841, 5.545, 1.96], [0.0, 5.545, 1.96], [-1.96, 6.931, 1.96], [-5.881, 6.931, 1.96], [1.96, 6.931, 1.96], [-1.96, 8.317, 3.921], [1.96, 2.772, 3.921], [-1.96, 2.772, 3.921], [-3.921, 4.158, 3.921], [-3.921, 9.703, 3.921], [0.0, 4.158, 3.921], [-3.915, 5.51, 5.936], [-7.866, 5.617, 5.803], [0.024, 5.577, 5.82], [-1.956, 6.904, 5.857], [-5.848, 6.921, 5.871], [1.944, 6.989, 5.934], [0.09, 4.095, 7.653], [-1.933, 8.344, 7.754], [-3.539, 10.082, 7.848], [-1.902, 2.799, 7.959], [-5.945, 8.095, 7.977], [-3.864, 4.245, 8.054], [-3.982, 8.153, 9.241], [-6.512, 6.225, 9.52], [-2.109, 6.323, 9.679], [0.122, 4.974, 9.828], [-1.31, 8.82, 10.229], [-1.592, 2.149, 10.343], [-4.291, 5.372, 10.394], [-4.199, 9.686, 10.88], [1.374, 3.233, 10.922], [-0.084, 6.937, 11.087], [0.018, 0.731, 11.626], [-1.165, 4.285, 11.697], [-2.77, 7.896, 11.761], [-5.121, 7.025, 12.052], [-3.465, 3.587, 12.072], [1.542, 5.321, 12.099], [-2.031, 1.954, 13.083], [-4.706, 9.316, 13.144], [-3.338, 5.653, 13.174], [-6.058, 4.606, 13.17], [0.435, 2.882, 13.313], [-0.921, 6.527, 13.381], [-4.086, 3.315, 14.382], [-0.061, 0.562, 14.369], [-5.395, 6.987, 14.388], [1.157, 5.186, 14.418], [-2.69, 7.98, 14.414], [-1.373, 4.26, 14.422], [-4.698, 9.318, 15.81], [-2.078, 1.916, 15.749], [-3.425, 5.608, 15.767], [-6.009, 4.707, 15.708], [0.549, 2.845, 15.765], [-0.743, 6.571, 15.804], [-5.33, 6.99, 17.061], [1.201, 5.17, 17.065], [-4.033, 3.347, 17.059], [-2.753, 7.943, 17.064], [-0.121, 0.54, 17.06], [-1.433, 4.243, 17.068], [0.525, 2.879, 18.363], [-0.77, 6.535, 18.397], [-5.98, 4.694, 18.361], [-4.719, 9.312, 18.35], [-2.064, 1.935, 18.364], [-3.384, 5.63, 18.394], [-0.141, 0.523, 19.712], [-1.433, 4.253, 19.681], [-2.755, 7.941, 19.677], [-5.34, 7.004, 19.698], [1.178, 5.172, 19.657], [-4.027, 3.299, 19.682], [-2.063, 1.942, 20.964], [-3.385, 5.652, 20.998], [-4.625, 9.34, 20.943], [0.495, 2.835, 20.987], [-0.799, 6.579, 20.988], [-6.018, 4.652, 20.997]]}}, {"contact_face": "(110)", "contact_strains_percent": [3.9, 3.9], "area_angstrom2": 43.5, "formula": "Ge25Rh33Si27V8", "electron_barrier_eV": 0.81, "hole_barrier_eV": 0.22, "interface_energy_J_per_m2": -1.0, "rough_electron_barriers_at_the_semiconductors_upper_and_lower_faces_from_the_field_in_its_middle_eV": [0.88, 0.75], "depth_of_the_deepest_atom_whose_bonding_differs_from_the_bulks_angstrom": 5.8, "k_mesh": [4, 4, 1], "largest_force_eV_per_angstrom": 0.084, "relaxation_settled": true, "thickest_mixed_layer_angstrom": 4.5, "contact_atoms": 41, "contact_atoms_over_3.6_angstrom_from_the_semiconductors": 16, "structure_from_the_learned_potential": {"lattice_angstrom": [[3.921, 5.545, 0.0], [-3.921, 5.545, 0.0], [-1.68, 1.732, 37.313]], "species": ["Rh", "Rh", "Rh", "Rh", "V", "V", "Rh", "Rh", "Si", "Si", "Ge", "Rh", "Rh", "Rh", "Ge", "Rh", "Si", "Si", "Rh", "Ge", "Si", "Rh", "Ge", "Ge", "Si", "Si", "Si", "Ge", "Ge", "Si", "Si", "Ge", "Ge", "Si", "Si", "Ge", "Ge", "Si", "Si", "Ge", "Ge", "Si", "Si", "Ge", "Ge", "Si", "Si", "Ge", "Ge", "Si", "Si", "Ge", "Ge", "Si", "Ge", "Ge", "Si", "Ge", "Si", "Ge", "Si", "Ge", "Rh", "Ge", "Rh", "Rh", "Si", "Si", "Si", "Rh", "Rh", "Rh", "Rh", "V", "Rh", "Rh", "V", "Rh", "Rh", "Rh", "Rh", "V", "V", "Rh", "Rh", "Rh", "Rh", "Rh", "Rh", "V", "V", "Rh", "Rh"], "cartesian_positions_angstrom": [[-0.035, 8.144, -15.19], [-0.066, 2.622, -15.128], [-4.03, 5.321, -15.146], [-0.007, 5.365, -15.118], [-1.971, 4.02, -14.134], [1.865, 4.078, -14.087], [-2.031, 6.734, -13.875], [-1.949, 1.265, -13.612], [-0.162, 7.692, -12.853], [-3.901, 5.344, -12.797], [0.023, 2.597, -12.536], [-0.04, 5.16, -12.351], [-2.411, 3.53, -11.778], [-1.421, 9.37, -11.584], [1.519, 6.425, -11.064], [-2.487, 6.276, -11.074], [-0.889, 4.698, -10.171], [-4.197, 5.217, -9.953], [-0.897, 2.137, -9.685], [-2.146, 8.106, -9.64], [1.228, 7.576, -8.149], [-0.827, 6.218, -8.291], [-3.66, 4.274, -7.79], [-0.155, 3.754, -7.866], [-1.727, 8.574, -7.403], [-3.905, 5.597, -5.848], [0.002, 5.496, -6.004], [-1.93, 6.87, -5.776], [1.946, 6.92, -5.906], [-1.96, 8.317, -3.921], [-1.96, 2.772, -3.921], [0.0, 9.703, -3.921], [0.0, 4.158, -3.921], [0.0, 0.0, -1.96], [0.0, 5.545, -1.96], [-1.96, 6.931, -1.96], [1.96, 6.931, -1.96], [-1.96, 8.317, 0.0], [-1.96, 2.772, 0.0], [0.0, 9.703, 0.0], [0.0, 4.158, 0.0], [-3.921, 5.545, 1.96], [0.0, 5.545, 1.96], [-1.96, 6.931, 1.96], [1.96, 6.931, 1.96], [1.96, 2.772, 3.921], [-1.96, 2.772, 3.921], [0.0, 9.703, 3.921], [0.0, 4.158, 3.921], [-3.928, 5.515, 5.913], [0.003, 5.556, 5.879], [-1.976, 6.919, 5.889], [1.973, 6.933, 5.874], [-1.933, 2.799, 7.817], [0.002, 4.212, 7.857], [-0.01, 9.674, 7.891], [-2.008, 8.289, 7.867], [2.051, 6.904, 9.701], [0.042, 5.581, 9.856], [-1.846, 7.101, 9.954], [-0.122, 10.84, 10.015], [2.459, 3.647, 11.318], [-2.351, 5.364, 11.617], [-1.735, 2.869, 11.643], [0.213, 4.37, 11.852], [0.216, 8.552, 13.016], [0.325, 2.578, 13.286], [0.212, 6.128, 13.308], [0.107, 11.002, 13.365], [2.319, 7.059, 14.088], [1.96, 4.287, 14.095], [-1.568, 4.291, 14.192], [-1.779, 7.046, 14.203], [0.204, 8.536, 15.533], [0.233, 5.684, 15.672], [-3.684, 5.687, 15.672], [0.198, 3.012, 15.784], [2.199, 4.285, 16.828], [-1.741, 4.303, 16.873], [-1.73, 7.087, 16.885], [2.186, 7.098, 16.847], [-3.698, 5.757, 18.195], [0.222, 5.769, 18.183], [0.226, 2.925, 18.226], [0.227, 8.467, 18.196], [-1.722, 7.119, 19.519], [2.175, 7.102, 19.485], [-1.75, 4.302, 19.521], [2.197, 4.329, 19.468], [0.215, 8.526, 20.772], [0.237, 2.991, 20.82], [-3.696, 5.718, 20.766], [0.219, 5.679, 20.776]]}, "structure_relaxed_in_r2scan": {"lattice_angstrom": [[3.921, 5.545, 0.0], [-3.921, 5.545, 0.0], [-1.679, 1.754, 37.303]], "species": ["Rh", "Rh", "Rh", "Rh", "V", "V", "Rh", "Rh", "Si", "Si", "Ge", "Rh", "Rh", "Rh", "Ge", "Rh", "Si", "Si", "Rh", "Ge", "Si", "Rh", "Ge", "Ge", "Si", "Si", "Si", "Ge", "Ge", "Si", "Si", "Ge", "Ge", "Si", "Si", "Ge", "Ge", "Si", "Si", "Ge", "Ge", "Si", "Si", "Ge", "Ge", "Si", "Si", "Ge", "Ge", "Si", "Si", "Ge", "Ge", "Si", "Ge", "Ge", "Si", "Ge", "Si", "Ge", "Si", "Ge", "Rh", "Ge", "Rh", "Rh", "Si", "Si", "Si", "Rh", "Rh", "Rh", "Rh", "V", "Rh", "Rh", "V", "Rh", "Rh", "Rh", "Rh", "V", "V", "Rh", "Rh", "Rh", "Rh", "Rh", "Rh", "V", "V", "Rh", "Rh"], "cartesian_positions_angstrom": [[-0.048, 8.123, -15.176], [-0.061, 2.615, -15.105], [-4.019, 5.307, -15.148], [-0.012, 5.327, -15.112], [-1.965, 4.018, -14.094], [1.875, 4.049, -14.064], [-2.023, 6.702, -13.92], [-1.951, 1.258, -13.618], [-0.192, 7.694, -12.84], [-3.911, 5.358, -12.816], [0.046, 2.582, -12.559], [-0.087, 5.199, -12.343], [-2.438, 3.54, -11.788], [-1.435, 9.434, -11.559], [1.541, 6.38, -11.069], [-2.505, 6.292, -11.114], [-0.908, 4.71, -10.165], [-4.176, 5.244, -9.907], [-0.914, 2.142, -9.718], [-2.16, 8.105, -9.637], [1.253, 7.58, -8.154], [-0.758, 6.207, -8.304], [-3.693, 4.249, -7.763], [-0.125, 3.754, -7.86], [-1.743, 8.532, -7.39], [-3.905, 5.593, -5.839], [0.007, 5.497, -5.972], [-1.923, 6.847, -5.746], [1.94, 6.911, -5.898], [-1.96, 8.317, -3.921], [-1.96, 2.772, -3.921], [0.0, 9.703, -3.921], [0.0, 4.158, -3.921], [0.0, 0.0, -1.96], [0.0, 5.545, -1.96], [-1.96, 6.931, -1.96], [1.96, 6.931, -1.96], [-1.96, 8.317, 0.0], [-1.96, 2.772, 0.0], [0.0, 9.703, 0.0], [0.0, 4.158, 0.0], [-3.921, 5.545, 1.96], [0.0, 5.545, 1.96], [-1.96, 6.931, 1.96], [1.96, 6.931, 1.96], [1.96, 2.772, 3.921], [-1.96, 2.772, 3.921], [0.0, 9.703, 3.921], [0.0, 4.158, 3.921], [-3.931, 5.517, 5.905], [0.0, 5.555, 5.874], [-1.978, 6.913, 5.875], [1.968, 6.933, 5.868], [-1.936, 2.789, 7.803], [-0.01, 4.209, 7.846], [-0.008, 9.668, 7.881], [-2.011, 8.302, 7.825], [2.025, 6.887, 9.696], [0.016, 5.562, 9.859], [-1.888, 7.09, 9.91], [-0.114, 10.845, 9.999], [2.419, 3.621, 11.302], [-2.348, 5.332, 11.608], [-1.705, 2.825, 11.651], [0.195, 4.371, 11.844], [0.218, 8.577, 12.957], [0.356, 2.546, 13.24], [0.242, 6.153, 13.28], [0.125, 11.002, 13.369], [2.339, 7.075, 14.109], [1.95, 4.29, 14.078], [-1.562, 4.292, 14.194], [-1.75, 7.049, 14.21], [0.195, 8.541, 15.52], [0.247, 5.718, 15.684], [-3.67, 5.683, 15.678], [0.196, 3.044, 15.752], [2.186, 4.283, 16.806], [-1.704, 4.294, 16.866], [-1.74, 7.089, 16.884], [2.22, 7.091, 16.849], [-3.702, 5.773, 18.21], [0.224, 5.804, 18.179], [0.233, 2.906, 18.205], [0.235, 8.467, 18.168], [-1.708, 7.124, 19.506], [2.171, 7.098, 19.479], [-1.76, 4.314, 19.515], [2.21, 4.339, 19.466], [0.22, 8.55, 20.753], [0.245, 3.019, 20.818], [-3.694, 5.727, 20.791], [0.22, 5.682, 20.776]]}}], "notes_on_the_results": {"notes": ["in all of its cells the two crystals have mixed, so the interface isn't abrupt: the barrier there is that of the mixed layer found, and not of the contact's own crystal and face, and the interface energy includes the heat of that reaction, as far as this thin cell and short search let it go", "the search could add or remove atoms at the chemical potentials given, as if from a reservoir, and the interface energy includes what that gained; had the two crystals been their only source, with pure elements left over, the same cells would give −0.66 J/m², or less if those elements reacted in turn"]}, "run_times": ["structure search with the learned potential PET-MAD, 4 runs (93 to 193 atoms): 681 to 1,337 s each on 16 vCPUs (AMD EPYC).", "r²SCAN relaxation in our DFT code, 2 runs (93 to 144 atoms): 79 to 162 s each on 16 vCPUs (AMD EPYC).", "r²SCAN single point in our DFT code (144 atoms): 1,470 s on 16 vCPUs (AMD EPYC).", "r²SCAN single point in our DFT code (93 atoms): 111 s on 16 vCPUs (AMD EPYC)."]}